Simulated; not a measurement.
{"formula": "CaCuMg6O8", "space_group": "P4/mmm", "property": "orbital make-up of the electronic states", "method": {"name": "r²SCAN+U (U = 3 eV on Cu), with Löwdin's projections of the states", "program": "our DFT code", "known_error": "In our tests on eleven compounds of Cr to Ni, VASP's U, which acts on other orbitals than our DFT code's, gave the d states 1 to 9 points more of the valence edge, in one made the lowest empty state another band's, and moved the d states' centre up by up to 0.4 eV and the anion's p down by up to 0.6 in the five where those were compared, while another choice of orbitals often changes a share by 10 to 60% of itself."}, "notes": ["Our DFT code projects the states on free atoms' orbitals, made orthogonal by Löwdin's method, and our own script averages over energy, so counts and shares are approximate.", "A shell's centre is the mean energy of the middle 80% of its filled states, over all its element's atoms, and its marks are the means around their 10% and 90% points. Its count includes its share of the bonds, so a formally empty shell has one too.", "What a shell has below the lowest energy that is counted, as in the 2s bands of N, O and F, is left out, so its count can be short.", "Energies are from the Fermi level, and states are counted down to −12 eV. A shell may have gaps between its marks, so its centre is a mean and needn't be a level. Weight in a distant band can pull a mark far out, and the centre too.", "The U lowers the filled states of the shell that it acts on and raises the empty ones, so these figures depend on its size.", "Densities of states are of both spins, and are converged to about 5%, except beside narrow peaks and in dips. Those at the Fermi level are averaged over about 0.1 eV, so beside a steep edge they take in its tail.", "The rest of the states lies in shells that aren't named, such as most elements' outer s, or in no orbital, as between the atoms. Most metals' empty p shells aren't projected on, so their neighbours' counts and shares take in part of that weight.", "The empty d shell of Ca is projected on for the shares, and not for the counts.", "The d shell of Ca is wide enough to take in part of the neighbours' states, so its weight at the Fermi level can be too high.", "The remaining notes are on the crystal's structure and ground state.", "r²SCAN+U can choose the wrong magnetic order, or give one to a crystal that really has none."], "caution": "The crystal's structure or ground state is in some doubt; see the notes after the results.", "values": {"filled_shells": {"Cu 3d": {"electrons_per_atom": 9.3, "centre_eV": -4.19, "lower_mark_eV": -6.0, "upper_mark_eV": -2.0}, "O 2p": {"electrons_per_atom": 5.4, "centre_eV": -3.54, "lower_mark_eV": -5.5, "upper_mark_eV": -2.1}}, "states_at_the_fermi_level_per_eV_per_atom": 0.04, "mean_states_per_eV_per_atom_in_ranges_from_the_fermi_level": {"−1.5 to 0 eV": 0.063, "−0.3 to 0 eV": 0.037, "0 to 0.3 eV": 0.05, "0 to 1.5 eV": 0.042}, "shares_at_the_fermi_level_percent": {"Cu 3d": 59, "O 2p": 36, "the rest": 5}, "states_at_the_fermi_level_per_eV_per_atom_of_its_element": {"Ca 3d": 0.002, "Cu 3d": 0.38, "O 2p": 0.029}}, "structure": {"cell": {"a": 4.339, "c": 8.46}, "sites": [["Ca", "1a", 0, 0, 0], ["Cu", "1c", 0.5, 0.5, 0], ["Mg", "1b", 0, 0, 0.5], ["Mg", "1d", 0.5, 0.5, 0.5], ["Mg", "4i", 0, 0.5, 0.2525], ["O", "2e", 0, 0.5, 0.5], ["O", "2f", 0, 0.5, 0], ["O", "2g", 0, 0, 0.2648], ["O", "2h", 0.5, 0.5, 0.2474]], "relaxed_in": "r²SCAN+U (U = 3 eV on Cu)", "starting_structure": "a calculated one from the Materials Project"}, "ground_state": {"method": "r²SCAN+U", "program": "our DFT code", "energy_above_hull_meV_per_atom": 102, "magnetic_order": "ferromagnetic", "kind_of_order_is_decided_in_this_method": false}, "notes_on_the_results": {"notes": ["Within 1.5 eV of the Fermi level the density of states, per eV and atom and averaged over about 0.1 eV, is highest (0.17) at the lower end of that range. Within 1.5 eV of the Fermi level it is lowest (0.000) at the upper end of that range.", "The remaining notes are on the crystal's structure and ground state.", "Another structure of this formula, one from the Materials Project in space group P4/mmm too but with its atoms arranged differently, lies 10 meV per atom below the crystal.", "The magnetic order is undecided, since the lowest states are too close to rank with confidence.", "The Cu ions lie on a symmetry axis and, by a rough count from the net moment, may have their d level partly filled, and no run started from a Jahn–Teller distortion that alternates from ion to ion. So r²SCAN+U could have missed a gap that needs such a distortion, or an order of the orbitals or charges.", "The electrons with a U may settle in several states, and this is the lowest that a search found in this cell.", "The ground state's Fermi level lies about 0.7 eV below a gap of about 2.3 eV, with 1 hole between them for every 16 atoms.", "The crystal comes out as a metal with its U, which suits insulators: a U favours moments, and an order of charges or orbitals that would open a gap can be missed."]}, "run_times": {"this_property": ["Our DFT code, r²SCAN+U single point with density of states, 2 runs (16 atoms, 320 k-points, 1,800-point k-mesh for the density of states, spin-polarised): 31 to 38 s each on 16 vCPUs (AMD EPYC).", "Of these, the runs added for the analysis of the shells (methods run: r²SCAN+U) used 10 vCPU-minutes.", "Of these, the runs added for the analysis of the Fermi level (methods run: r²SCAN+U) used 8.3 vCPU-minutes.", "A calculation may also rest on runs that weren't added for it."]}}